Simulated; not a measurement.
{"formula": "CaCo2SiAs", "space_group": "I4mm", "property": "plasma frequency and Fermi velocity", "method": {"name": "r²SCAN", "program": "The DFT code and BoltzTraP2 26.3.1", "known_error": "In our tests on 28 metals, its plasma frequencies missed the measured ones by 13% in the median and were mostly too high, most of all in the magnets Fe and FeSn, at 1.7 and 2.6 times the measured."}, "notes": ["BoltzTraP2 interpolated the bands from 620 irreducible k-points. The sums over the Fermi surface are at 300 K, without spin–orbit coupling, averaged over magnetic domains. The plasma frequency is Drude's, unscreened. All electrons are taken to have one mean free path λ, which isn't calculated. Correlations that make electrons heavier are left out.", "These are the figures of the magnetic order that is given, and can change much with that order.", "The remaining notes are on the crystal's structure and ground state.", "r²SCAN puts the magnetic metals Cr, Fe and Co too low in energy beside many of their compounds, so one that has been made can seem unstable, most of all where that element is among its competing phases.", "r²SCAN can give a metal moments that are too large, or that the real one lacks, and can choose the wrong order."], "caution": "The crystal's structure or ground state is in some doubt; see the notes after the results.", "values": {"plasma_frequency_eV": 3.15, "rms_fermi_velocity_1e5_m_per_s": 3.43, "resistivity_times_mean_free_path_1e-16_ohm_m2": 18.1, "lowest_plasma_frequency_eV": 3.02, "highest_plasma_frequency_eV": 3.39, "resistivity_times_mean_free_path_along_best_axis_1e-16_ohm_m2": 17.4, "resistivity_times_mean_free_path_along_worst_axis_1e-16_ohm_m2": 18.5}, "structure": {"cell": {"a": 3.928, "c": 9.964}, "sites": [["Ca", "2a", 0, 0, 0], ["Co", "4b", 0, 0.5, 0.2463], ["Si", "2a", 0, 0, 0.6367], ["As", "2a", 0, 0, 0.3709]], "relaxed_in": "r²SCAN", "starting_structure": "a calculated one from the Open Quantum Materials Database"}, "ground_state": {"method": "r²SCAN", "program": "dft", "energy_above_hull_meV_per_atom": 122, "magnetic_order": "antiferromagnetic"}, "notes_on_the_results": {"notes": ["The plasma frequency is 3.02 eV in the ab plane and 3.39 along c, with a root mean square of 3.15. On their own k-mesh, these sums have 0.50 states per eV and atom at the Fermi level.", "The resistivity times λ is 18.5 × 10⁻¹⁶ Ω m² in the ab plane and 17.4 along c, with a harmonic mean of 18.1.", "The remaining notes are on the crystal's structure and ground state.", "In its magnetic order, a distortion strains the crystal by up to 1.1%, which is averaged out in the structure that is given."]}, "run_times": {"this_property": ["r²SCAN single point with band energies, 5 runs (10 atoms, 600 k-points, spin-polarised): from 32 s (bands at 236 k-points) to 2.5 min (bands at 320 k-points) on 16 vCPUs, summing to 5.5 min.", "BoltzTraP2, band interpolation and Boltzmann transport, 3 runs (10 atoms, 12 bands): from 4 s (100 irreducible k-points) to 7 s (620 irreducible k-points) on 4 vCPUs (Intel Xeon), summing to 15 s.", "Together these used 88 vCPU-minutes."]}}